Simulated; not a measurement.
{"formula": "Ba2SrRuO6", "space_group": "I4/m", "property": "surface energy and work function", "of": {"face": "(1 0 1)", "terminations": ["Sr, with O at 1.14 Å beneath it as cut", "O, with Ba at 0.09 Å, O at 0.22 Å and O at 0.48 Å beneath it as cut"]}, "method": {"name": "r²SCAN on a slab", "program": "dft", "known_error": "In our r²SCAN tests on four faces of Fe and Ni, work functions were 0.25 to 1.0 eV too low, and Fe's mean surface energy matched measurement; other magnets' are untested."}, "notes": ["The slab was started in the crystal's magnetic order, and no other was tried at the face.", "The surface stress is rough: in our test on one face of a metal, it went from 0.8 to 1.9 N/m with the mesh and the thickness.", "The moments are sizes, for each element's outermost atoms, however deep those lie. Each is within a sphere whose radius is about 0.4 of its atom's shortest bond, so a change in that bond at the face changes the value by that alone.", "The cut breaks 19.0 Ba–O (2.77 to 3.34 Å) and 9.5 Sr–O (2.40 Å) bonds per nm², for the two new faces together.", "The slab's two sides differ, so its energy and stress are their means, and any pair of numbers is in the order of the terminations.", "The slab is bare and stoichiometric. A learned potential (PET-OMat) chose its cut and starting positions, from which r²SCAN relaxed it, with its middle held. A reconstruction may have been missed, and no other thickness was tried.", "The remaining notes are on the crystal's structure and ground state.", "Without a U, r²SCAN can turn an insulating oxide or halide with moments into a metal.", "r²SCAN can give a metal moments that are too large, or that the real one lacks, and can choose the wrong order."], "caution": "Some of these results are doubtful; see the notes after them.", "values": {"mean_surface_energy_J_per_m2": 1.0, "work_function_eV": [1.05, 4.06], "mean_tensile_surface_stress_averaged_over_directions_N_per_m": 1.4, "outer_atoms_move_out_from_slab_middle_A": [{"Sr": -0.05}, {"O": -0.17}], "moment_within_spheres_of_topmost_atoms_μB": [{"Ru": 1.56}, {"Ru": 0.48}], "their_moment_within_spheres_in_the_crystal_μB": [{"Ru": 1.07}, {"Ru": 1.07}]}, "structure": {"cell": {"a": 5.974, "c": 8.695}, "sites": [["Ba", "4d", 0, 0.5, 0.25], ["Sr", "2a", 0, 0, 0], ["Ru", "2b", 0, 0, 0.5], ["O", "4e", 0, 0, 0.276], ["O", "8h", 0.2307, 0.3293, 0]], "relaxed_in": "r²SCAN", "starting_structure": "a guess, made by putting other elements into another crystal's structure, and relaxing or resizing it with learned potentials", "slab": {"atoms": 30, "thickness_A": 14.8, "surface_cell": {"a": 5.97, "b": 6.06, "gamma": 119.5}}}, "ground_state": {"method": "r²SCAN", "program": "dft", "energy_above_hull_meV_per_atom": 2, "magnetic_order": "ferromagnetic", "kind_of_order_is_decided_in_this_method": false}, "notes_on_the_results": {"notes": ["A work function as low as this is doubtful, and the real one is probably higher.", "Another cut of this face gives 0.94 J/m², as the mean of its two sides.", "Another cut of this face gives 0.96 J/m².", "The remaining notes are on the crystal's structure and ground state.", "The magnetic order is undecided, since the lowest states are too close to rank with confidence.", "The Ru ions lie on a symmetry axis and, by a rough count from the net moment, may have their d level partly filled. Uniform strains that split it led to no clearly lower state, but no run started from a Jahn–Teller distortion that alternates from ion to ion. So r²SCAN could have missed a gap that needs such a distortion, or an order of the orbitals or charges.", "The ground state leaves out spin–orbit coupling, which is strong on Ru, and can change or remove the moments, and with them the order and any gap."]}, "run_times": {"this_property": ["The learned potential PET-OMat, first guess at the structure, which DFT may not use (10 atoms): 10 s on 4 vCPUs (AMD EPYC).", "The learned potential PET-OMat, screening and relaxations of candidate slabs, 3 runs (at most 96 atoms): from 72 s (1 face) to 6.1 min (12 faces) on 16 vCPUs (AMD EPYC), summing to 9.2 min.", "r²SCAN relaxation in a fixed cell, 5 runs (spin-polarised, cell with vacuum): from 59 s (30 atoms, 49 k-points, 5 steps) to 6.7 min (60 atoms, 28 k-points, 7 steps) on 16 vCPUs, summing to 15 min.", "r²SCAN single point, 10 runs (spin-polarised): from 56 s (10 atoms, 1,500 k-points) to 6.3 min (60 atoms, 60 k-points, cell with vacuum) on 16 vCPUs (AMD EPYC), summing to 24 min.", "Together these used 13 vCPU-hours.", "These runs were for 5 cuts of its faces together."]}}